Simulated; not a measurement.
{"formula": "Al5C3N", "space_group": "P6_3mc", "property": "refractive index and optical absorption", "method": {"name": "r²SCAN by independent particles, moved to HSE06's gap, without excitons, local fields, phonons or spin–orbit coupling", "program": "dft", "known_error": "In our tests on 54 crystals with direct gaps over 1.2 eV, it missed the refractive index measured below the gap by 3% on average, while Abbe numbers were about a quarter too high, and absorption near the edge was often only half the measured."}, "notes": ["The onsets share the error of HSE06's gap. In our tests on 150 semiconductors to which it gave 1 to 4 eV, HSE06 missed the measured gap by 0.3 eV on average, and was up to about 1 eV too narrow in ionic ones.", "The remaining notes are on the crystal's structure and ground state.", "A real form can lie above another if it is made at high pressure or temperature. DFT can also misrank two forms, as r²SCAN puts rutile above anatase, and hcp Co above bcc.", "The gap in r²SCAN is typically 20 to 30% too narrow, by our tests."], "caution": "Some of these results are doubtful; see the notes after them.", "structure": {"cell": {"a": 3.289, "c": 21.682}, "sites": [["Al", "2a", 0, 0, 0], ["Al", "2a", 0, 0, 0.1883], ["Al", "2b", "1/3", "2/3", 0.0846], ["Al", "2b", "1/3", "2/3", 0.3028], ["Al", "2b", "1/3", "2/3", 0.8946], ["C", "2a", 0, 0, 0.0985], ["C", "2a", 0, 0, 0.3455], ["C", "2b", "1/3", "2/3", 0.9817], ["N", "2b", "1/3", "2/3", 0.218]], "relaxed_in": "r²SCAN", "starting_structure": "a measured one from the Crystallography Open Database"}, "values": {"refractive_index_at_long_wavelengths": 2.48, "electronic_permittivity": 6.15, "refractive_index_at_589_nm": 2.59, "refractive_index_at_589_nm_by_polarisation": {"across c": 2.53, "along c": 2.71}, "birefringence_at_long_wavelengths": 0.154, "birefringence_at_589_nm": 0.184, "abbe_number": null, "onset_of_direct_absorption_at_1_per_μm_eV": 3.17, "onset_above_band_gap_eV": 1.54, "onset_of_direct_absorption_at_10_per_μm_eV": 4.14, "direct_absorption_at_589_nm_per_μm": 0, "efficiency_of_an_ideal_solar_cell_0.5_μm_thick_by_direct_absorption_percent": 3.5}, "ground_state": {"method": "r²SCAN", "program": "dft", "energy_above_hull_meV_per_atom": 54, "magnetic_order": "none"}, "notes_on_the_results": {"notes": ["Every transition is moved up by 0.52 eV, which makes the least direct gap 2.45 eV, as in HSE06. The band gap in HSE06 is 1.62 eV, and without phonons nothing is absorbed between the two.", "The transition across r²SCAN's least direct gap, at M, is weak: its Kane energy 2|p|²/m is 0.13 eV, as a mean over polarisations (0.19 across c and 0.00 along c). The first transition at that point whose mean Kane energy is 1 eV or more lies 1.25 eV higher.", "Direct absorption that is under 1 per μm, but can still matter in a thick piece, begins at the least direct gap of 2.45 eV.", "Some polarisation reaches 1 per μm at 3.02 eV, and at 3.48 eV all of them do, a spread of 0.45 eV. By axis, it is first reached at 3.02 eV across c and 3.48 eV along c.", "Up to 9 eV, the mean ε₂, smoothed, has a peak of 11 at 6.4 eV.", "The mean index rises by 0.0948 from 656 to 486 nm, for an Abbe number of 16.8, which doesn't count, since the crystal absorbs at or near those wavelengths.", "Sunlight (AM1.5G) offers 24.7 mA/cm² above the band gap of 1.62 eV, of which a film 500 nm thick on a mirror, with no reflection at its front, absorbs 3.0. With only the radiative loss of a perfect absorber with that gap, a film's efficiency would be 3.5%. That counts only direct absorption. With so indirect a gap a real film also absorbs with a phonon's help, as silicon does, and could be far more efficient.", "The remaining notes are on the crystal's structure and ground state.", "Another structure of this formula, one from the Materials Project in space group P6_3/mmc, lies 8 meV per atom below the crystal."]}, "run_times": {"this_property": ["HSE06 single point (18 atoms, 128 k-points): 35 s on 16 vCPUs (Intel Xeon).", "r²SCAN single point with independent-particle optics, 2 runs (18 atoms, 162 k-points): 21 s (1 k-point for the optics, 25 empty bands) and 5.3 min (48 empty bands) on 4 vCPUs (AMD EPYC).", "Together these used 32 vCPU-minutes."]}}